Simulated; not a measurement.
{"formula": "RuPtAl2", "space_group": "P4/mmm", "property": "orbital make-up of the electronic states", "method": {"name": "r²SCAN, with Löwdin's projections of the states", "program": "our DFT code", "known_error": "In our tests on 61 crystals, our DFT code and VASP agreed within 0.05 eV on a centre and 1 point on a share nine times in ten, but another choice of orbitals often changes a share by 10 to 60% of itself, and typically moves a centre by 0.1 eV, or by 0.3 for an early metal's d and 0.7 for a metal's p."}, "notes": ["Our DFT code projects the states on free atoms' orbitals, made orthogonal by Löwdin's method, and our own script averages over energy, so counts and shares are approximate.", "A shell's centre is the mean energy of the middle 80% of its filled states, over all its element's atoms, and its marks are the means around their 10% and 90% points. Its count includes its share of the bonds, so a formally empty shell has one too.", "Energies are from the Fermi level, and states are counted down to −12 eV, or −17 for Al 3p. A shell may have gaps between its marks, so its centre is a mean and needn't be a level. Weight in a distant band can pull a mark far out, and the centre too.", "Densities of states are of both spins, and are converged to about 5%, except beside narrow peaks and in dips. Those at the Fermi level are averaged over about 0.1 eV, so beside a steep edge they take in its tail.", "The rest of the states lies in shells that aren't named, such as most elements' outer s, or in no orbital, as between the atoms. Most metals' empty p shells aren't projected on, so their neighbours' counts and shares take in part of that weight.", "These states are calculated without spin–orbit coupling, which would split Pt 5d."], "structure": {"cell": {"a": 4.178, "c": 3.117}, "sites": [["Ru", "1a", 0, 0, 0], ["Pt", "1c", 0.5, 0.5, 0], ["Al", "2e", 0, 0.5, 0.5]], "relaxed_in": "r²SCAN", "starting_structure": "a calculated one from the Open Quantum Materials Database"}, "values": {"filled_shells": {"Ru 4d": {"electrons_per_atom": 7.7, "centre_eV": -2.85, "lower_mark_eV": -5.9, "upper_mark_eV": -1.4}, "Pt 5d": {"electrons_per_atom": 9.0, "centre_eV": -4.8, "lower_mark_eV": -7.0, "upper_mark_eV": -2.3}, "Al 3p": {"electrons_per_atom": 2.1, "centre_eV": -4.99, "lower_mark_eV": -8.8, "upper_mark_eV": -1.8}}, "states_at_the_fermi_level_per_eV_per_atom": 0.14, "mean_states_per_eV_per_atom_in_ranges_from_the_fermi_level": {"−1.5 to 0 eV": 0.27, "−0.3 to 0 eV": 0.14, "0 to 0.3 eV": 0.16, "0 to 1.5 eV": 0.39}, "shares_at_the_fermi_level_percent": {"Ru 4d": 39, "Al 3p": 31, "Pt 5d": 15, "the rest": 15}, "states_at_the_fermi_level_per_eV_per_atom_of_its_element": {"Ru 4d": 0.21, "Pt 5d": 0.083, "Al 3p": 0.085}}, "ground_state": {"method": "r²SCAN", "program": "our DFT code", "energy_above_hull_meV_per_atom": 0, "magnetic_order": "none"}, "notes_on_the_results": {"notes": ["Within 1.5 eV of the Fermi level the density of states, per eV and atom and averaged over about 0.1 eV, is highest (0.91) at the lower end of that range. Within 1.5 eV of the Fermi level it is lowest (0.14) at −0.05 eV."]}, "run_times": {"this_property": ["Our DFT code, r²SCAN single point with density of states (4 atoms, 891 k-points, 5,376-point k-mesh for the density of states): 16 s on 4 vCPUs (AMD EPYC)."]}}